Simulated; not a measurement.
{"formula": "CuH", "space_group": "P6_3mc", "property": "surface energy and band edges", "of": {"face": "(0 0 0 1)", "terminations": ["H, with Cu at 0.54 Å beneath it as cut", "Cu, with H at 0.54 Å beneath it as cut"]}, "method": {"name": "r²SCAN on a slab", "program": "dft"}, "notes": ["The cut breaks 14.4 Cu–H (1.73 Å) bonds per nm², besides 43.2 Cu–Cu (2.80 Å) contacts, for the two new faces together.", "The slab's two sides differ, so its energy and stress are their means, and any pair of numbers is in the order of the terminations.", "The slab is bare and stoichiometric. A learned potential (PET-OMat) chose its cut."], "caution": "Some of these results are doubtful; see the notes after them.", "structure": {"cell": {"a": 2.83, "c": 4.539}, "sites": [["Cu", "2b", "1/3", "2/3", 0], ["H", "2b", "1/3", "2/3", 0.3802]], "relaxed_in": "r²SCAN", "starting_structure": "a measured one from the Crystallography Open Database", "slab": {"atoms": 20, "thickness_A": 22.7, "surface_cell": {"a": 2.83, "b": 2.83, "gamma": 120.0}}}, "values": {"mean_surface_energy_J_per_m2": null, "ionisation_energy_eV": null, "electron_affinity_eV": null}, "ground_state": {"method": "r²SCAN", "program": "dft", "energy_above_hull_meV_per_atom": 116, "magnetic_order": "none"}, "notes_on_the_results": {"notes": ["As cut, the slab has an electric field inside, from a polar cut or from charge that passes between its sides, and it wasn't relaxed. Another termination of this face needn't have one. Such a field tilts a slab's levels, and makes its energy depend on its thickness. So its figures are unreliable, and none is given as a value.", "The remaining notes are on the crystal's structure and ground state.", "Its volume ends 6% smaller than in the measured structure from which it began, which is beyond the usual error.", "Learned potentials relaxed some other structures of this formula and put them higher, and DFT didn't calculate them, so one may still be lower.", "At its size, the gap in r²SCAN is typically 20 to 40% too narrow, by our tests, and can be under half the real one."], "on_the_method": {"known_error": "None applies, since it gives no value."}}, "run_times": {"this_property": ["The learned potential PET-OMat, first guess at the structure, which DFT may not use (4 atoms): 13 s on 4 vCPUs (AMD EPYC).", "The learned potential PET-OMat, screening and relaxations of candidate slabs, 4 runs (at most 128 atoms): from 45 s (1 face) to 3.7 min (12 faces) on 16 vCPUs (AMD EPYC), summing to 8.0 min.", "r²SCAN single point, 4 runs: from 6 s (4 atoms, 800 k-points) to 27 s (32 atoms, 16 k-points, cell with vacuum) on 4 vCPUs (Intel Xeon), summing to 74 s.", "r²SCAN single point, 5 runs (cell with vacuum): from 8 s (20 atoms, 400 k-points) to 72 s (72 atoms, 28 k-points) on 16 vCPUs, summing to 2.0 min.", "r²SCAN single point, 7 runs: from 4 s (4 atoms, 1,008 k-points) to 1.7 min (28 atoms, 70 k-points, cell with vacuum) on 4 vCPUs, summing to 4.1 min.", "r²SCAN relaxation in a fixed cell, 2 runs (cell with vacuum, 5 steps): 30 s (28 atoms, 40 k-points) and 66 s (32 atoms, 25 k-points) on 4 vCPUs.", "r²SCAN relaxation in a fixed cell (48 atoms, 15 k-points, cell with vacuum, 6 steps): 4 s on one H100 GPU.", "r²SCAN relaxation in a fixed cell, 3 runs (cell with vacuum): from 24 s (48 atoms, 25 k-points, 2 steps) to 40 s (40 atoms, 40 k-points, 5 steps) on 16 vCPUs (Intel Xeon), summing to 1.7 min.", "r²SCAN single point with band energies, 3 runs (cell with vacuum): from 40 s (40 atoms, 70 k-points, bands at 43 k-points) to 79 s (48 atoms, 42 k-points, bands at 28 k-points) on 16 vCPUs, summing to 2.9 min.", "r²SCAN single point with band energies, 2 runs (4 atoms, bands at 1 k-point): 5 s (600 k-points) and 5 s (700 k-points) on 4 vCPUs (Intel Xeon).", "HSE06 single point with band energies (4 atoms, 600 k-points, bands at 3 k-points): 8 s on 16 vCPUs (AMD EPYC).", "HSE06 single point, 3 runs (cell with vacuum): from 53 s (28 atoms, 24 k-points) to 2.2 min (32 atoms, 16 k-points) on 16 vCPUs, summing to 4.4 min.", "Together these used 5.6 vCPU-hours and 4 s of an H100.", "These runs were for 4 cuts of its faces together."]}}